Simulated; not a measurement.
{"material": "amorphous MgO on 4H-SiC", "family": "amorphous insulators on GaN and silicon carbide", "design": {"channel": "4H-SiC", "host": "Mg", "guest": null, "share": 0.3, "nitrogen": 0}, "what": "one cell of amorphous MgO", "formula": "Mg66O66", "method": "Quenched from the melt with the learned potential PET-MAD, which also gave the vibrations, and relaxed with its cell in r²SCAN (our DFT code). The gap with vibrations is from one snapshot, so its difference from the gap at rest is noisy. A gap is at Γ. It passes over one filled level for every 20 anions, and up to as many empty ones that are spread over fewer than ten atoms. The optical permittivity is from r²SCAN in VASP.", "check_against_measurements": {"summary": "Barriers for holes were compared with 18 photoemission values from three groups, mostly of simple oxides on GaN. A change of insulator within one group's values was 0.63 eV off, against 1.03 eV for predicting no change, but among the metal oxides alone it was hardly better than predicting no change. Barriers for electrons failed the same check (1.6 eV off, no better than no change), and oxynitrides, the interface's own dipole and the other properties are unchecked.", "properties": {"barrier for holes": {"bar": "missed, with an error in a change of 0.63 eV, where 0.5 was allowed and predicting no change gives 1.03", "least_change_taken_as_resolved": "0.65 eV"}}, "failed": {"barrier for electrons": "an error in a change of 1.63 eV, against a bar of 0.50 and 1.60 for predicting no change"}}, "known_limit": "Against 12 measured cases on GaN and SiC, ten of this method's conduction edges were within about 0.8 eV, as often high as low. MgO's was about 3 eV too low, and that of an oxide of Al and Ti 1.5 eV too high. So a change in the barrier for electrons between insulators was no better than predicting none.", "caveats": ["By our own rule, a cell is partly crystallised if its cations' strongest Bragg peak is over half a perfect crystal's. Glassy ones have 0.15 to 0.4 of it, and some lie between.", "The hybrid's gaps of these glasses can miss those of real films by about 2 eV either way. Silica's is 9.9 eV against a measured 8.9 (Afanas'ev and Stesmans, 2000), and MgO's barriers on GaN are 2.3 eV for holes and 0.1 for electrons, against a measured 1.2 and 2.8 (Supardan and colleagues, 2019)."], "quench_ps": 13.8, "partly_crystallised": false, "density_g_cm3": 2.882, "optical_permittivity_zz": 2.896, "gap_ev": {"r2scan": 3.332, "hse06": 4.276, "dielectric_dependent_pbe0": 5.891, "dielectric_dependent_pbe0_with_vibrations": 5.617}, "cations": {"Mg": {"anions_around": 4.53, "median_bond_angstrom": 2.017}}, "largest_force_left_ev_angstrom": 0.025, "structure_from_learned_potential": {"lattice_angstrom": [[11.531, 0.0, 0.0], [0.0, 11.531, 0.0], [0.0, 0.0, 11.531]], "sites_fractional": [["Mg", 0.6664, 0.3449, 0.4507], ["Mg", 0.1063, 0.4374, 0.9386], ["Mg", 0.0117, 0.9812, 0.4073], ["Mg", 0.5001, 0.1815, 0.7917], ["O", 0.625, 0.4557, 0.3117], ["O", 0.8874, 0.7043, 0.8942], ["Mg", 0.0523, 0.6732, 0.9285], ["O", 0.2097, 0.6392, 0.3353], ["O", 0.1393, 0.6456, 0.5833], ["O", 0.147, 0.115, 0.6057], ["Mg", 0.83, 0.9023, 0.5553], ["Mg", 0.4322, 0.374, 0.9165], ["Mg", 0.1748, 0.8086, 0.6146], ["O", 0.8208, 0.1458, 0.9406], ["Mg", 0.7717, 0.0409, 0.0662], ["O", 0.6505, 0.1151, 0.7427], ["Mg", 0.9839, 0.1851, 0.573], ["Mg", 0.9938, 0.872, 0.1085], ["O", 0.606, 0.0627, 0.0147], ["O", 0.8178, 0.8785, 0.0974], ["Mg", 0.5026, 0.6528, 0.0341], ["Mg", 0.5252, 0.4081, 0.1695], ["Mg", 0.9857, 0.3016, 0.3446], ["O", 0.9422, 0.5166, 0.6751], ["Mg", 0.4472, 0.4678, 0.4092], ["Mg", 0.8014, 0.0482, 0.8006], ["Mg", 0.6651, 0.759, 0.6791], ["O", 0.3836, 0.3908, 0.2547], ["Mg", 0.3558, 0.6662, 0.2472], ["O", 0.661, 0.1654, 0.458], ["Mg", 0.9042, 0.7434, 0.3405], ["Mg", 0.8226, 0.5999, 0.7659], ["O", 0.7233, 0.8809, 0.8177], ["O", 0.0482, 0.3626, 0.4883], ["Mg", 0.8894, 0.8344, 0.7903], ["O", 0.7645, 0.3489, 0.6186], ["O", 0.1489, 0.571, 0.8435], ["O", 0.3079, 0.2108, 0.4302], ["O", 0.8146, 0.4935, 0.1586], ["Mg", 0.3352, 0.2243, 0.266], ["O", 0.5938, 0.3352, 0.8388], ["O", 0.5172, 0.6564, 0.198], ["O", 0.0616, 0.0251, 0.0781], ["O", 0.0407, 0.2959, 0.9977], ["O", 0.511, 0.4857, 0.018], ["Mg", 0.2932, 0.0723, 0.7411], ["Mg", 0.1197, 0.5169, 0.6886], ["Mg", 0.6453, 0.4905, 0.9105], ["O", 0.8362, 0.7444, 0.6527], ["O", 0.4403, 0.0101, 0.807], ["Mg", 0.807, 0.132, 0.3524], ["Mg", 0.1077, 0.6237, 0.1836], ["Mg", 0.1128, 0.5148, 0.4062], ["O", 0.679, 0.6488, 0.007], ["Mg", 0.7606, 0.339, 0.2099], ["Mg", 0.2293, 0.0193, 0.1638], ["Mg", 0.2449, 0.2282, 0.9866], ["O", 0.6309, 0.2822, 0.1213], ["O", 0.9616, 0.1436, 0.4111], ["Mg", 0.4463, 0.8379, 0.5362], ["O", 0.4062, 0.4931, 0.7867], ["Mg", 0.7482, 0.7967, 0.9673], ["O", 0.0207, 0.8715, 0.5639], ["O", 0.6434, 0.5897, 0.7444], ["O", 0.824, 0.3669, 0.3842], ["Mg", 0.0455, 0.1815, 0.13], ["Mg", 0.4262, 0.94, 0.2958], ["O", 0.093, 0.4423, 0.2463], ["O", 0.8648, 0.0602, 0.6264], ["O", 0.267, 0.6129, 0.1032], ["Mg", 0.7362, 0.8897, 0.2564], ["Mg", 0.8025, 0.53, 0.3323], ["O", 0.2836, 0.8219, 0.4912], ["Mg", 0.4772, 0.6418, 0.7724], ["Mg", 0.6653, 0.2214, 0.9573], ["O", 0.5218, 0.3724, 0.5447], ["O", 0.9119, 0.2583, 0.1985], ["O", 0.3822, 0.2135, 0.6747], ["O", 0.4852, 0.7934, 0.7003], ["O", 0.8559, 0.9051, 0.3846], ["O", 0.7458, 0.6927, 0.2967], ["Mg", 0.1374, 0.9624, 0.9252], ["Mg", 0.054, 0.9927, 0.6861], ["O", 0.2951, 0.4669, 0.4957], ["Mg", 0.2092, 0.3171, 0.5153], ["O", 0.3163, 0.8351, 0.2176], ["Mg", 0.8509, 0.5725, 0.0077], ["Mg", 0.4395, 0.0477, 0.9832], ["O", 0.4193, 0.0836, 0.2082], ["Mg", 0.5841, 0.9578, 0.7354], ["Mg", 0.8987, 0.4363, 0.5297], ["Mg", 0.9715, 0.6748, 0.5759], ["Mg", 0.2893, 0.6406, 0.4882], ["Mg", 0.274, 0.7891, 0.0543], ["O", 0.1115, 0.8052, 0.0005], ["O", 0.2111, 0.9095, 0.7481], ["Mg", 0.578, 0.1265, 0.1698], ["Mg", 0.9722, 0.4063, 0.1259], ["O", 0.0183, 0.5508, 0.0436], ["Mg", 0.5805, 0.7119, 0.3455], ["Mg", 0.6157, 0.4181, 0.6862], ["Mg", 0.6752, 0.5997, 0.1703], ["O", 0.7221, 0.0618, 0.231], ["O", 0.5793, 0.8802, 0.3327], ["O", 0.9739, 0.2416, 0.7416], ["Mg", 0.2576, 0.0516, 0.4683], ["Mg", 0.2989, 0.5637, 0.9249], ["Mg", 0.9867, 0.1606, 0.8996], ["O", 0.2664, 0.4014, 0.9861], ["Mg", 0.3644, 0.3961, 0.6539], ["O", 0.2126, 0.199, 0.1538], ["O", 0.1671, 0.9874, 0.3376], ["O", 0.1706, 0.1306, 0.8602], ["O", 0.9703, 0.976, 0.8317], ["O", 0.1993, 0.3734, 0.6827], ["Mg", 0.1407, 0.2367, 0.7367], ["O", 0.4098, 0.2093, 0.9399], ["O", 0.3942, 0.7139, 0.9181], ["O", 0.4552, 0.6533, 0.4397], ["Mg", 0.251, 0.4349, 0.1572], ["O", 0.3012, 0.9494, 0.9976], ["O", 0.4353, 0.012, 0.4795], ["Mg", 0.6045, 0.0005, 0.4505], ["Mg", 0.3625, 0.8603, 0.828], ["Mg", 0.8715, 0.3696, 0.7603], ["O", 0.6519, 0.8984, 0.5769], ["O", 0.9332, 0.5921, 0.4299], ["Mg", 0.4526, 0.1936, 0.5207], ["Mg", 0.1893, 0.8157, 0.3346], ["O", 0.0359, 0.7731, 0.2434], ["O", 0.8111, 0.4676, 0.8812], ["Mg", 0.7342, 0.1742, 0.6135]]}, "structure_after_r2scan": {"lattice_angstrom": [[11.454, -0.082, 0.126], [-0.082, 11.414, -0.099], [0.126, -0.099, 11.726]], "sites_fractional": [["Mg", 0.6734, 0.3345, 0.4568], ["Mg", 0.102, 0.4333, 0.936], ["Mg", 0.0197, 0.9863, 0.4108], ["Mg", 0.4996, 0.1777, 0.7926], ["O", 0.6216, 0.447, 0.3254], ["O", 0.8861, 0.7053, 0.8899], ["Mg", 0.0506, 0.6732, 0.9236], ["O", 0.2127, 0.6368, 0.336], ["O", 0.1398, 0.6479, 0.5787], ["O", 0.1481, 0.1037, 0.6069], ["Mg", 0.8295, 0.9039, 0.553], ["Mg", 0.431, 0.3705, 0.9189], ["Mg", 0.1767, 0.8133, 0.6059], ["O", 0.817, 0.1491, 0.9384], ["Mg", 0.7733, 0.0429, 0.0646], ["O", 0.6481, 0.111, 0.735], ["Mg", 0.9921, 0.1865, 0.5769], ["Mg", 0.994, 0.8698, 0.1114], ["O", 0.6052, 0.0563, 0.0179], ["O", 0.8176, 0.8772, 0.0955], ["Mg", 0.4988, 0.6489, 0.0367], ["Mg", 0.5228, 0.4153, 0.1741], ["Mg", 0.9855, 0.3081, 0.3442], ["O", 0.9415, 0.5213, 0.672], ["Mg", 0.4668, 0.4727, 0.4188], ["Mg", 0.7947, 0.0487, 0.803], ["Mg", 0.6613, 0.75, 0.6669], ["O", 0.3764, 0.399, 0.2559], ["Mg", 0.35, 0.6521, 0.2361], ["O", 0.6813, 0.1581, 0.456], ["Mg", 0.9029, 0.7518, 0.3408], ["Mg", 0.8206, 0.6006, 0.7646], ["O", 0.7191, 0.8808, 0.8178], ["O", 0.0535, 0.3831, 0.4777], ["Mg", 0.8841, 0.8349, 0.7881], ["O", 0.7722, 0.343, 0.6198], ["O", 0.1485, 0.5675, 0.8412], ["O", 0.307, 0.219, 0.4369], ["O", 0.8064, 0.4931, 0.158], ["Mg", 0.3346, 0.2296, 0.2742], ["O", 0.5935, 0.3306, 0.8405], ["O", 0.5175, 0.6438, 0.2006], ["O", 0.0633, 0.0249, 0.0867], ["O", 0.0329, 0.2948, 0.0018], ["O", 0.5103, 0.4814, 0.0195], ["Mg", 0.2918, 0.0604, 0.7442], ["Mg", 0.1187, 0.521, 0.6855], ["Mg", 0.643, 0.488, 0.9095], ["O", 0.8335, 0.7461, 0.651], ["O", 0.4388, 0.0028, 0.8081], ["Mg", 0.8199, 0.1201, 0.3457], ["Mg", 0.1054, 0.6215, 0.1716], ["Mg", 0.0902, 0.5336, 0.3941], ["O", 0.6772, 0.65, 0.0043], ["Mg", 0.7527, 0.3357, 0.2198], ["Mg", 0.2318, 0.0261, 0.1661], ["Mg", 0.2475, 0.2207, 0.9862], ["O", 0.6247, 0.2823, 0.1272], ["O", 0.9694, 0.1503, 0.4163], ["Mg", 0.4535, 0.8313, 0.5355], ["O", 0.4065, 0.4892, 0.7945], ["Mg", 0.746, 0.7996, 0.9643], ["O", 0.0203, 0.8701, 0.5563], ["O", 0.6439, 0.5848, 0.7412], ["O", 0.8265, 0.3763, 0.3869], ["Mg", 0.0425, 0.1843, 0.1299], ["Mg", 0.4178, 0.9393, 0.3022], ["O", 0.0815, 0.4485, 0.2399], ["O", 0.8723, 0.0568, 0.6324], ["O", 0.2653, 0.6107, 0.0957], ["Mg", 0.7346, 0.8939, 0.2523], ["Mg", 0.7935, 0.5342, 0.3343], ["O", 0.2898, 0.8248, 0.485], ["Mg", 0.4792, 0.6374, 0.7747], ["Mg", 0.6582, 0.2224, 0.9649], ["O", 0.5294, 0.3589, 0.554], ["O", 0.9063, 0.2544, 0.2055], ["O", 0.3729, 0.2106, 0.6875], ["O", 0.4842, 0.7872, 0.6995], ["O", 0.8563, 0.9185, 0.3809], ["O", 0.7447, 0.6998, 0.2942], ["Mg", 0.1337, 0.9622, 0.9295], ["Mg", 0.0454, 0.9916, 0.6865], ["O", 0.3234, 0.4761, 0.5095], ["Mg", 0.2146, 0.3451, 0.504], ["O", 0.3221, 0.8259, 0.2155], ["Mg", 0.8478, 0.5713, 0.0022], ["Mg", 0.4414, 0.0408, 0.9787], ["O", 0.4126, 0.0851, 0.2191], ["Mg", 0.5828, 0.9512, 0.732], ["Mg", 0.8988, 0.4409, 0.5288], ["Mg", 0.9717, 0.6807, 0.5748], ["Mg", 0.2955, 0.641, 0.4849], ["Mg", 0.2743, 0.7917, 0.0546], ["O", 0.111, 0.8026, 0.0023], ["O", 0.21, 0.9003, 0.7484], ["Mg", 0.574, 0.1222, 0.1717], ["Mg", 0.9614, 0.406, 0.1241], ["O", 0.0125, 0.5502, 0.0379], ["Mg", 0.5771, 0.7182, 0.3414], ["Mg", 0.622, 0.4079, 0.6902], ["Mg", 0.6811, 0.6115, 0.1646], ["O", 0.7231, 0.0646, 0.2261], ["O", 0.5756, 0.8865, 0.3286], ["O", 0.9867, 0.247, 0.7412], ["Mg", 0.2592, 0.0559, 0.4719], ["Mg", 0.2966, 0.5603, 0.9245], ["Mg", 0.9862, 0.1658, 0.8937], ["O", 0.2617, 0.3954, 0.9815], ["Mg", 0.3658, 0.3986, 0.6588], ["O", 0.2117, 0.2149, 0.1574], ["O", 0.1763, 0.988, 0.3382], ["O", 0.1703, 0.1293, 0.8598], ["O", 0.968, 0.9756, 0.8346], ["O", 0.1974, 0.377, 0.6709], ["Mg", 0.1597, 0.2338, 0.7301], ["O", 0.4143, 0.2041, 0.9445], ["O", 0.397, 0.7142, 0.9196], ["O", 0.4724, 0.6628, 0.4565], ["Mg", 0.2406, 0.4138, 0.1546], ["O", 0.2956, 0.9567, 0.0065], ["O", 0.4369, 0.0193, 0.4889], ["Mg", 0.6048, 0.0021, 0.4508], ["Mg", 0.3612, 0.8496, 0.8201], ["Mg", 0.8769, 0.3704, 0.7562], ["O", 0.65, 0.8934, 0.5713], ["O", 0.9261, 0.6036, 0.4291], ["Mg", 0.4443, 0.196, 0.533], ["Mg", 0.1933, 0.8129, 0.332], ["O", 0.0373, 0.7705, 0.2425], ["O", 0.8094, 0.4664, 0.8765], ["Mg", 0.7413, 0.1672, 0.611]]}, "run_times": ["r²SCAN and HSE06 on the channel's crystal in our DFT code (8 atoms): 8 s on 16 vCPUs (Intel Xeon).", "melt, quench and vibrations of the glass with PET-MAD, 6 runs (132 atoms): 2,167 to 2,276 s each on 4 vCPUs (AMD EPYC).", "r²SCAN relaxation of the glass in our DFT code, 6 runs (132 atoms): 111 to 925 s each on 16 vCPUs (AMD EPYC, Intel Xeon).", "levels of the glass in our DFT code, once with HSE06 and twice with dielectric-dependent PBE0, 6 runs (132 atoms): 323 to 548 s each on 16 vCPUs (AMD EPYC).", "melt and quench of the insulator on the channel with PET-MAD, 10 runs (302 atoms): 716 to 2,872 s each on 16 vCPUs (AMD EPYC, Intel Xeon).", "r²SCAN relaxation of the stack in our DFT code, 10 runs (398 atoms): 146 to 767 s each on 16 vCPUs (AMD EPYC, Intel Xeon)."]}